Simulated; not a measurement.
{"formula": "La3FeSn", "space_group": "Pm-3m", "property": "Mössbauer parameters", "of": {"nucleus": "119Sn"}, "method": {"name": "r²SCAN", "program": "dft", "known_error": "In our tests its isomer shifts missed 27 measured ones by 0.12 mm/s on average, and its splittings were typically a quarter off, and too large for tin(II)."}, "notes": ["The parameters are for atoms at rest. Velocities are for the γ ray of 23.87 keV.", "The isomer shift is against CaSnO₃ or SnO₂, from the density at the nucleus by a straight line that is fitted to the measured shifts of 27 sites. How well it ranks similar crystals hasn't been tested.", "The values leave out spin–orbit coupling.", "The remaining notes are on the crystal's structure and ground state.", "r²SCAN puts the magnetic metals Cr, Fe and Co too low in energy beside many of their compounds, so one that has been made can seem unstable, most of all where that element is among its competing phases."], "caution": "The crystal's structure or ground state is in some doubt; see the notes after the results.", "values": {"sites": {"Sn": {"isomer_shift_mm_per_s": 1.8, "quadrupole_splitting_mm_per_s": 0}}}, "structure": {"cell": {"a": 5.229}, "sites": [["La", "3c", 0, 0.5, 0.5], ["Fe", "1b", 0.5, 0.5, 0.5], ["Sn", "1a", 0, 0, 0]], "relaxed_in": "r²SCAN", "starting_structure": "a calculated one from the Alexandria database"}, "ground_state": {"method": "r²SCAN", "program": "dft", "energy_above_hull_meV_per_atom": 102, "magnetic_order": "none"}, "notes_on_the_results": {"notes": ["By Löwdin's projections, Sn's valence shell holds 1.44 s and 3.23 p electrons. These counts move charge from anions to cations, so they compare only between sites with like neighbours, and to about 0.03 electron. In a few test crystals an s electron was worth about +3.6 mm/s of shift, and a p electron −0.4.", "The remaining notes are on the crystal's structure and ground state.", "Another structure of this formula, one from OQMD in space group Pm, lies 7 meV per atom below the crystal."]}, "run_times": {"this_property": ["r²SCAN single point with electric field gradients, 2 runs (5 atoms): 12 s (1,372 k-points) and 17 s (2,916 k-points) on 4 vCPUs (AMD EPYC).", "r²SCAN single point (5 atoms, 686 k-points): 10 s on 4 vCPUs (AMD EPYC).", "Together these used 2.6 vCPU-minutes."]}}